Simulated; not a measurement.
{"material": "amorphous Hf₆₄Ta₃₆ oxide", "family": "amorphous high-κ oxides", "design": {"base": "Hf", "second": "Ta", "second_percent": 36, "third": null, "third_percent": 0, "fourth": null, "fourth_percent": 0, "nitrogen": 0}, "nominal_atomic_percent": {"Hf": 20.13, "O": 68.55, "Ta": 11.32}, "method": "One cell of this glass, which learned potentials quenched from the melt and DFT then relaxed. One cell's values scatter about the glass's. Springs kept the hot anions from pairing. So fast a quench leaves more disorder than a real glass has, and the composition may really crystallise or unmix. VASP then calculated the cells in r²SCAN+rVV10 at one k-point, without spin. A cell counts as relaxed if no force is over 0.15 eV/Å. A learned potential proposes how the ions follow a strain or a field, and directions in which it slides are pinned. That can leave one cell's modulus a fifth too high. The moduli are Voigt's averages, an upper bound. Neighbours are counted within 1.32 times the cation's usual distance to its three nearest anions, and their means are over the cations. The mean bond length averages each kind of bond's median. The formation energy is from the elements' crystals and molecules, whose runs had their own cutoff and k-meshes, with no correction. The electrons' responses are plain r²SCAN's. The spectrum is of independent electrons on a finer mesh, with the empty bands raised by HSE06's shift. Tauc's line is fitted where α is 30,000 to 200,000 per cm, and no gap is given where it ends well below the cells' lowest transitions. The index is at 633 nm, from ε∞ in a finite field, with that spectrum's dispersion.", "check_against_measurements": {"summary": "Against measurements on dense films and bulk glasses of oxides and oxynitrides, this method's mean error, and its root-mean-square error in a change, were: density 1% low and 5% (45 cases); Young's modulus 18% low and 21% (29 cases); index 1% high and 3% (34 cases); dielectric constant κ 3% low and 37% (76 cases); Tauc gap 13% low and 23% (31 cases, and 1 with no value). Over amorphous materials of all sorts, they were 1% high and 2% for 50 bond lengths, and 1% high and 13% for 53 coordination numbers. No formation energy or thermal conductivity was compared.", "properties": {"density": {"bar": "met", "least_change_taken_as_resolved": "12%"}, "Young's modulus": {"bar": "missed, with an error in a change of 21% (23% among films), against a bar of 11% and 64% for predicting no change", "least_change_taken_as_resolved": "26%"}, "refractive index": {"bar": "missed, with an error in a change of 4.1% among films, against a bar of 3.5% and 19% for predicting no change", "least_change_taken_as_resolved": "7%"}, "dielectric constant κ": {"bar": "missed, with an error in a change of 37% (45% among films), against a bar of 15% and 90% for predicting no change", "least_change_taken_as_resolved": "57%"}, "Tauc gap": {"bar": "missed, with an error in a change of 23%, against a bar of 9% and 39% for predicting no change", "least_change_taken_as_resolved": "26%"}, "mean bond length": {"bar": "missed, with an error in a change of 2.7% among films, against a bar of 2% and 22% for predicting no change", "least_change_taken_as_resolved": "4%"}, "mean coordination number": {"bar": "missed, with an error in a change of 13% (15% among films), against a bar of 10% and 69% for predicting no change", "least_change_taken_as_resolved": "17%"}}}, "atoms_in_the_cell": {"Hf": 20, "O": 70, "Ta": 12}, "density_g_per_cm3": 9.319, "youngs_modulus_gpa": 177.904, "mean_coordination": 6.5, "mean_bond_length_angstrom": 2.071, "formation_energy_ev_per_atom": -3.481, "static_dielectric_constant": 21.429, "refractive_index": 2.17, "tauc_gap_ev": 4.632, "bulk_modulus_gpa": 158.056, "shear_modulus_gpa": 67.778, "electronic_dielectric_constant": 4.543, "hse06_gap_between_levels_at_gamma_ev": 4.516, "failures": [], "structure_from_the_learned_potential": {"cubic_cell_side_angstrom": 10.741, "positions_angstrom": {"Hf": [[5.026, 9.379, 4.943], [7.578, 0.751, 6.949], [0.515, 6.191, 7.805], [5.871, 0.615, 9.934], [8.956, 2.307, 9.652], [2.876, 8.829, 9.394], [0.414, 3.876, 2.896], [9.937, 3.348, 6.582], [4.982, 2.134, 4.152], [7.79, 8.334, 6.589], [4.537, 9.724, 1.574], [5.28, 6.683, 7.596], [3.685, 4.08, 8.814], [1.318, 1.124, 8.984], [10.151, 9.01, 8.933], [7.586, 8.106, 1.073], [8.338, 5.959, 9.209], [7.399, 3.872, 1.407], [3.983, 1.353, 7.162], [7.269, 0.642, 2.25]], "O": [[3.228, 4.475, 0.181], [10.381, 5.983, 10.114], [8.064, 2.808, 7.535], [9.657, 4.907, 7.853], [8.956, 0.998, 3.203], [10.539, 2.266, 8.232], [7.748, 0.842, 9.115], [5.924, 7.76, 3.932], [5.44, 4.152, 1.004], [1.338, 0.225, 4.783], [5.716, 8.301, 6.476], [3.57, 6.39, 4.855], [10.661, 9.793, 2.112], [3.089, 9.121, 5.708], [7.062, 10.049, 5.594], [5.012, 1.077, 1.071], [5.651, 0.467, 7.881], [3.232, 7.134, 0.01], [1.08, 10.066, 10.152], [7.079, 6.17, 0.32], [1.451, 6.702, 1.755], [2.108, 4.827, 3.702], [3.604, 2.573, 2.698], [1.076, 7.779, 9.109], [8.898, 8.404, 10.392], [8.7, 7.382, 4.917], [6.933, 4.977, 8.035], [0.814, 4.187, 0.974], [8.108, 9.366, 2.699], [7.706, 1.938, 0.675], [8.667, 9.787, 7.631], [3.733, 5.203, 7.061], [9.946, 9.703, 4.929], [0.977, 8.111, 3.947], [6.763, 10.056, 0.682], [4.171, 5.995, 2.422], [2.946, 0.029, 8.3], [9.035, 7.068, 2.385], [5.544, 10.581, 3.206], [6.249, 5.866, 5.844], [10.542, 5.504, 4.067], [6.552, 2.463, 2.887], [4.458, 9.828, 10.253], [0.631, 10.106, 7.497], [5.082, 3.152, 7.435], [9.488, 7.381, 7.91], [1.099, 4.607, 6.429], [1.897, 5.189, 8.978], [9.4, 1.338, 5.983], [0.936, 7.495, 6.385], [8.374, 4.1, 10.305], [2.265, 1.782, 0.106], [0.63, 1.763, 2.538], [2.622, 10.41, 1.626], [9.124, 4.164, 2.537], [6.933, 5.335, 3.033], [4.424, 0.563, 5.368], [3.591, 8.537, 3.076], [4.723, 2.414, 9.778], [0.104, 2.882, 4.735], [5.492, 7.876, 1.114], [3.737, 7.814, 8.07], [5.072, 4.098, 4.754], [3.175, 2.698, 5.529], [4.928, 5.658, 9.398], [2.516, 2.544, 8.123], [10.46, 1.299, 10.592], [8.386, 4.361, 5.398], [7.047, 7.422, 8.361], [6.575, 2.106, 5.622]], "Ta": [[6.608, 3.899, 6.504], [2.767, 4.508, 5.514], [3.845, 2.662, 0.863], [2.465, 7.053, 3.295], [0.969, 0.383, 1.213], [5.403, 6.0, 4.008], [4.862, 6.093, 0.523], [10.396, 1.012, 4.385], [1.353, 5.713, 0.059], [8.748, 5.648, 3.974], [1.268, 9.277, 5.823], [9.752, 8.629, 3.361]]}}, "structure_relaxed_by_dft": {"cubic_cell_side_angstrom": 10.693, "positions_angstrom": {"Hf": [[5.003, 9.329, 4.904], [7.556, 0.733, 6.906], [0.504, 6.157, 7.762], [5.866, 0.6, 9.887], [8.906, 2.308, 9.592], [2.845, 8.808, 9.353], [0.437, 3.857, 2.877], [9.903, 3.341, 6.54], [4.962, 2.101, 4.139], [7.751, 8.277, 6.558], [4.517, 9.682, 1.57], [5.245, 6.663, 7.563], [3.667, 4.057, 8.778], [1.301, 1.128, 8.933], [10.085, 8.978, 8.895], [7.534, 8.057, 1.086], [8.303, 5.947, 9.182], [7.364, 3.859, 1.4], [3.976, 1.34, 7.14], [7.23, 0.645, 2.225]], "O": [[3.212, 4.467, 0.182], [10.326, 5.967, 10.056], [8.017, 2.792, 7.514], [9.598, 4.883, 7.815], [8.918, 1.033, 3.158], [10.486, 2.263, 8.189], [7.747, 0.801, 9.065], [5.947, 7.731, 3.887], [5.401, 4.113, 0.996], [1.354, 0.223, 4.737], [5.673, 8.271, 6.445], [3.567, 6.375, 4.857], [10.604, 9.767, 2.127], [3.073, 9.075, 5.697], [7.043, 9.988, 5.55], [5.003, 1.06, 1.073], [5.642, 0.453, 7.844], [3.188, 7.102, 0.009], [1.05, 10.016, 10.105], [7.026, 6.114, 0.341], [1.436, 6.703, 1.756], [2.122, 4.817, 3.682], [3.572, 2.546, 2.696], [1.057, 7.745, 9.061], [8.831, 8.321, 10.339], [8.68, 7.349, 4.885], [6.896, 4.965, 8.012], [0.825, 4.186, 0.966], [8.069, 9.338, 2.688], [7.625, 1.928, 0.63], [8.638, 9.734, 7.58], [3.729, 5.178, 7.025], [9.887, 9.679, 4.92], [0.972, 8.108, 3.93], [6.736, 9.997, 0.678], [4.144, 5.967, 2.42], [2.937, 0.025, 8.277], [8.969, 7.02, 2.372], [5.521, 10.557, 3.199], [6.254, 5.854, 5.814], [10.519, 5.496, 4.042], [6.525, 2.466, 2.871], [4.45, 9.771, 10.203], [0.625, 10.083, 7.475], [5.063, 3.141, 7.417], [9.426, 7.344, 7.865], [1.099, 4.575, 6.405], [1.895, 5.174, 8.928], [9.356, 1.35, 5.946], [0.909, 7.461, 6.343], [8.351, 4.094, 10.27], [2.253, 1.767, 0.111], [0.645, 1.763, 2.529], [2.607, 10.323, 1.584], [9.096, 4.136, 2.529], [6.897, 5.292, 3.015], [4.416, 0.538, 5.359], [3.601, 8.51, 3.098], [4.699, 2.383, 9.727], [0.127, 2.877, 4.71], [5.454, 7.837, 1.106], [3.692, 7.767, 8.04], [5.034, 4.085, 4.735], [3.169, 2.656, 5.507], [4.908, 5.635, 9.354], [2.5, 2.536, 8.085], [10.401, 1.298, 10.545], [8.349, 4.317, 5.368], [6.995, 7.411, 8.347], [6.542, 2.089, 5.596]], "Ta": [[6.588, 3.883, 6.482], [2.776, 4.475, 5.491], [3.835, 2.645, 0.863], [2.445, 7.029, 3.3], [0.954, 0.381, 1.197], [5.38, 5.979, 3.996], [4.834, 6.054, 0.525], [10.357, 1.009, 4.345], [1.358, 5.723, 0.047], [8.714, 5.599, 3.939], [1.255, 9.247, 5.8], [9.686, 8.577, 3.37]]}}, "run_times": ["melt and quench on the learned potential PET-MAD-S 1.6 (with VASP's single points, to correct its pressure), 4 runs (98 to 102 atoms): 5,682 to 9,599 s each on 4 vCPUs (AMD EPYC).", "r²SCAN+rVV10 relaxation in VASP, 6 runs (98 to 102 atoms): 451 to 688 s each on 16 vCPUs (AMD EPYC, Intel Xeon).", "r²SCAN response to a field in VASP, 4 runs (98 to 102 atoms): 1,473 to 4,706 s each on 16 vCPUs (AMD EPYC, Intel Xeon).", "r²SCAN+rVV10 force constants in VASP, 4 runs (98 to 102 atoms): 491 to 785 s each on 16 vCPUs (AMD EPYC, Intel Xeon).", "r²SCAN+rVV10 elastic constants in VASP, 6 runs (98 to 102 atoms): 1,075 to 1,514 s each on 16 vCPUs (AMD EPYC).", "HSE06 levels in VASP, 4 runs (98 to 102 atoms): 180 to 518 s each on 16 vCPUs (AMD EPYC, Intel Xeon).", "r²SCAN optical spectrum in VASP, 4 runs (98 to 102 atoms): 670 to 1,130 s each on 16 vCPUs (AMD EPYC, Intel Xeon).", "melt and quench on the learned potential PET-MAD-S 1.6, 2 runs (102 atoms): 5,418 to 5,732 s each on 4 vCPUs (Intel Xeon)."]}